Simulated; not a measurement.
{"formula": "MnGaF5", "space_group": "Immm", "property": "relaxed structure and formation energy", "method": {"name": "r²SCAN+U (U = 1.7 eV on Mn)", "program": "dft", "known_error": "On oxides and halides with a U in our tests, it missed measured formation enthalpies by 0.03 eV per atom and volumes by 1% on average. Its competing phases and elements may have used any of our builds. Put on one zero, their energies agreed within 0.13 meV per atom in nine of ten, but about one magnetic run in fifty ended in another state."}, "notes": ["A learned potential took the relaxation's first steps, and DFT finished it. No distortion of lower symmetry was looked for, except any that an order of spins or orbitals brings, so the crystal may be unstable against one.", "The hull is built from a list of measured and predicted phases of these elements, in the same method. Most of those were relaxed by a learned potential and then loosely by DFT, which in a few left the potential's cell as it was.", "The energies of the metals with a U, and of O₂, F₂ and Cl₂, each have a shift that is fitted to measured formation enthalpies.", "In our tests on fluorides of Cr and Co, the method favoured the metal's higher valence by about 0.2 eV per metal atom, which bears on the energy above the hull.", "A label such as F1 counts that element's sites, in the structure's order.", "The formation energy is relative to Mn's fitted energy, α-Ga and F₂'s fitted energy.", "Its gap is called direct or indirect in the zone of the magnetic cell, which is twice as large as the crystal's primitive cell and folds its bands.", "In our tests on five chlorides and bromides, the gap in r²SCAN with a U was up to 1.5 eV too narrow. We have tested no fluoride, whose gap may be several eV too narrow.", "r²SCAN+U can choose the wrong magnetic order, or give one to a crystal that really has none."], "structure": {"cell": {"a": 3.737, "b": 6.342, "c": 7.746}, "sites": [["Mn", "2a", 0, 0, 0], ["Ga", "2c", 0.5, 0.5, 0], ["F", "2d", 0.5, 0, 0.5], ["F", "4h", 0, 0.2992, 0.5], ["F", "4i", 0, 0, 0.2593]], "relaxed_in": "r²SCAN+U (U = 1.7 eV on Mn)", "before_relaxation": {"source": "a guess, made by putting other elements into a known structure and scaling its cell", "space_group": "Immm", "cell": {"a": 3.773, "b": 6.68, "c": 7.951}, "sites": [["Mn", "2a", 0, 0, 0], ["Ga", "2c", 0.5, 0.5, 0], ["F", "2d", 0.5, 0, 0.5], ["F", "4h", 0, 0.294, 0.5], ["F", "4i", 0, 0, 0.2593]]}}, "values": {"formation_energy_eV_per_atom": -2.911, "energy_above_hull_meV_per_atom": 22, "band_gap_eV": 3.74, "gap_is_direct": true, "least_direct_gap_eV": 3.74, "density_g_per_cm3": 3.97, "volume_Å3_per_atom": 13.11, "magnetic_order": "antiferromagnetic", "kind_of_order_is_decided_in_this_method": true, "net_moment_μB_per_formula_unit": 0.0, "dimensions_of_bonding": 3, "is_polar": false, "nearest_neighbours_Å": {"Ga–F": 1.86, "Mn–F": 2.01}, "neighbours": {"Mn": "6 F (2 at 2.01 and 4 at 2.26 Å, the nearest two 180° apart) [MnF₆ octahedron, uneven bonds, angles 69 to 111°]", "Ga": "6 F (2 at 1.86, 2 at 1.87 and 2 at 1.90 Å) [GaF₆ octahedron]", "F1": "2 Ga at 1.87 Å (180° apart)", "F2": "1 Ga at 1.90 Å and 2 Mn at 2.26 Å", "F3": "1 Ga at 1.86 Å and 1 Mn at 2.01 Å (Ga–F–Mn 180°)"}, "shortest_distances_of_other_pairs_Å": {"Mn–Ga": 3.68, "Mn–Mn": 3.74, "Ga–Ga": 3.74}, "lowest_mixture_of_other_formulas": [{"formula": "GaF3", "space_group": "R-3c", "share_of_atoms": 0.571, "formation_energy_eV_per_atom": -2.918, "structure_is_from": "the Materials Project"}, {"formula": "MnF2", "space_group": "P4_2/mnm", "share_of_atoms": 0.429, "formation_energy_eV_per_atom": -2.953, "structure_is_from": "the Materials Project"}], "energy_above_that_mixture_meV_per_atom": 22}, "measured": ["Measured on MnGaF5 (β, orthorhombic): density 4.12 g/cm³ (297 K)."], "notes_on_the_results": {"notes": ["Through its 6 F, Mn shares edges with 2 Mn, and corners with 6 Ga. Through its 6 F, Ga shares corners with 6 Mn and 2 Ga (Ga–F–Ga 180°).", "Another structure of this formula, one from Alexandria in space group C2/c, lies 12 meV per atom below the crystal. That structure has a formation energy of −2.923 eV per atom and 12.8 Å³ per atom, and is listed with 14 atoms in its primitive cell. On its own mesh of k-points, that structure's gap is 3.8 eV in r²SCAN+U (a full calculation may find another magnetic order, and a gap that differs by about 1 eV).", "The relaxed crystal is itself among the listed phases, one built by analogy.", "Occupations of the d shells' natural orbitals, out of 1 for each spin, with U = 1.7 eV on Mn: Mn, majority 1.00 × 4, 0.98 and minority 0.07, 0.04, 0.03, 0.02, 0.01."]}, "run_times": {"relaxation_and_ground_state": ["The learned potential PET-OMat, first guess at the structure, which DFT may not use (7 atoms): 11 s on 4 vCPUs (AMD EPYC).", "r²SCAN+U single point, 13 runs (spin-polarised): from 6 s (7 atoms, 108 k-points, light settings) to 15 s (7 atoms, 500 k-points) on 4 vCPUs (AMD EPYC), summing to 1.9 min.", "r²SCAN+U single point, 3 runs (spin-polarised): from 8 s (28 atoms, 32 k-points, light settings) to 11 s (14 atoms, 250 k-points) on 16 vCPUs (AMD EPYC), summing to 30 s.", "r²SCAN+U relaxation (7 atoms, 96 k-points, spin-polarised, 6 steps): 14 s on 4 vCPUs (AMD EPYC).", "r²SCAN+U single point with band energies, 2 runs (14 atoms, 250 k-points, spin-polarised): 11 s (bands at 5 k-points) and 13 s (bands at 89 k-points) on 16 vCPUs (AMD EPYC).", "Together these used 24 vCPU-minutes."]}}